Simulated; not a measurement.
{"formula": "CsAu2F7", "space_group": "C2/c", "property": "point defect", "of": {"defect": "S on F's site", "site": ["F", "4e", 0, 0.6805, 0.25]}, "method": {"name": "HSE06 supercell at one k-point, with the atoms held where r²SCAN left them after a search in PBEsol, and corrected for its size", "program": "VASP 6.6.1, with our DFT code for the band gap and the permittivities, and pydefect 0.10.1 for the correction"}, "notes": ["Only the nearest neighbours are listed, so longer bonds may be left out.", "The remaining notes are on the crystal's structure and ground state.", "In our tests on compounds of Rh, Ir, Pd, Pt or Au with oxygen or a halogen, the gap in r²SCAN was typically 30 to 50% narrower than HSE06's, which may itself be too wide.", "With spin–orbit coupling a gap in r²SCAN is usually too narrow, so it needn't be nearer the real one than the gap without."], "caution": "Some of these results are doubtful; see the notes after them.", "values": {"host_band_gap_eV": 4.01, "stable_charges": [1, 0, -1], "transition_levels": [{"charges": "+1/0", "above_valence_band_eV": 2.02, "below_conduction_band_eV": 1.99}, {"charges": "0/-1", "above_valence_band_eV": 3.2, "below_conduction_band_eV": 0.81}]}, "structure": {"cell": {"a": 11.452, "b": 10.803, "c": 7.464, "beta": 125.14}, "sites": [["Cs", "4e", 0, 0.193, 0.25], ["Au", "8f", 0.1868, 0.3999, 0.8533], ["F", "4e", 0, 0.6805, 0.25], ["F", "8f", 0.1322, 0.0333, 0.0486], ["F", "8f", 0.1421, 0.453, 0.4478], ["F", "8f", 0.2328, 0.2509, 0.7628]], "relaxed_in": "r²SCAN", "starting_structure": "a calculated one from the Materials Project"}, "ground_state": {"method": "r²SCAN", "program": "our DFT code", "energy_above_hull_meV_per_atom": 0, "magnetic_order": "none"}, "notes_on_the_results": {"notes": ["Charges from +1 to −1 were calculated, in a supercell of 80 atoms whose images lie 11.5 Å apart. There, at one mean-value k-point, away from Γ, VASP relaxed twelve defect structures with PBEsol, and then, with r²SCAN, the best at each charge that the defect held. A relaxation stops, often at its first step in the second functional, once it is predicted to gain under 4 meV more in the first or 8 meV in the second, and that gain is counted. One that runs out of steps may have up to 50 meV left. The size correction (after Kumagai and Oba) uses a static permittivity of 4.0 to 5.3 by axis. Of two sites it is on the one that is lowest at a charge of −1, by 0.74 eV in PBEsol. Its other charges were started only there, and on another site its levels may differ. Of the four sites that F has, only three were calculated.", "VASP then ran HSE06 on three of the defect's structures and on the perfect cell, with the atoms held. Those are the states that were stable in r²SCAN or might become so, and the hybrid hasn't tested any other charge. The valence-band top is the perfect cell's highest level, moved by r²SCAN's step from its k-point to the true top, and the gap of 4.0 eV is HSE06's by our DFT code. These values leave out spin–orbit coupling, which narrows the ground state's gap by 0.13 eV.", "As the Fermi level rises through the gap, the defect's charge goes from +1 to 0, then −1. (+1/0) lies 2.02 eV above the valence-band top and 1.99 eV below the conduction-band bottom. (0/−1) lies 3.20 eV above the valence-band top and 0.81 eV below the conduction-band bottom.", "Counting from the valence-band top, the study from r²SCAN's energies, in the same gap, has (+1/0) at 1.86 eV; (0/−1) at 3.22 eV.", "At a charge of −1, it has 2 Au at 2.24 Å, where F had 2 Au at 2.01 Å, and lies 0.4 Å off the site. At a charge of 0, with one unpaired electron and 74% of the atoms' spin on one S, it has 2 Au at 2.20 Å, where F had 2 Au at 2.01 Å, and lies 0.3 Å off the site. At a charge of +1, it has 1 F at 1.60 Å, where F had 2 Au at 2.01 Å (of which 2 Au are now 2.21 to 2.26 Å away), and lies 0.5 Å off the site, and one F atom has moved 2.0 Å towards the defect's site.", "At a charge of +1 at least one starting structure didn't settle, or rearranged the whole cell, and is left out. It didn't settle on every site, so a lower one may have been missed.", "In the study in r²SCAN, the last electron at a charge of −1 is bound hardly more deeply, if at all, than one that traps itself in the perfect crystal, which gains 0.93 eV with its self-interaction avoided. So it may belong or pass to the host, and that charge may not be stable. HSE06 often makes so wide a gap too narrow, by a few tenths of an eV or, in the widest, by over 2 eV, so levels may lie further from one edge or both than is given, and one just inside the true gap may be missed."], "on_the_method": {"known_error": "Only two deep acceptors' levels were checked, which were 0.06 and 0.13 eV deeper than measured."}}, "run_times": {"this_property": ["Our DFT code, r²SCAN single point (20 atoms, 3×3×3 k-mesh): 12 s on 4 vCPUs (Intel Xeon).", "Our DFT code, HSE06 single point with band energies (20 atoms, 3×3×3 k-mesh, bands at 6 k-points): 2.6 min on 16 vCPUs (AMD EPYC).", "Our DFT code, r²SCAN single point with band energies (20 atoms, 48 k-points, bands at 4 k-points): 27 s on 4 vCPUs (Intel Xeon).", "Our DFT code, r²SCAN DFPT Γ-point phonons, permittivity and Born charges with their ground state (20 atoms, 45 k-points, further k-points of its own for the field's response): 76 s on 16 vCPUs (AMD EPYC).", "pydefect, finite-size charge corrections, 12 runs: 2 to 4 s each on 4 vCPUs, summing to 26 s.", "Its runs, timed or not, include those on the perfect crystal, and the semilocal search for the defect's structures."]}}